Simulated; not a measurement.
{"step": "N2H4* + I* → NH2NH* + HI*", "face": "HfN(100)", "about": "Part of a network of reactions for the thermal atomic layer deposition of HfN on itself. The slab was cut from the crystal at rev-vdW-DF2's lattice (a = 4.529 Å), and is 6.9 Å thick, with its lowest 50% of atoms held and Hf and N outermost. In rev-vdW-DF2 it had the lowest surface energy of 6 endings with the film's own formula, of 6 low-index faces that aren't polar, each in its smallest cell. In rev-vdW-DF2's tests of this slab with Cl, CO and an adatom, a finer k-mesh than the energies' moved an energy of adsorption by up to 0.02 eV (1.1%), a wider cell (where the site was the same) by 0.01 eV (0.6%), and more held layers by 0.07 eV (3.0%), where the percentages are of those energies' mean size. Its low work function can bring the program's warning of density in the vacuum, but 7.5 Å more vacuum moved the energies of NH₃, NH₂ and Br by at most 0.001 eV (0.1% of their binding). Vibrations are taken on a rigid slab, so by the reduced mass the stretch of a bond to one of its N, other than H's, can be a quarter or more too low.", "method": "Plane-wave PAW DFT in our DFT code. rev-vdW-DF2 made the structures and vibrations, from starts that learned potentials proposed, and r²SCAN+rVV10, optB88-vdW and RPBE are single points on those structures. optB88-vdW is close kin to rev-vdW-DF2, so their agreement shows little, and RPBE has no dispersion, so it binds large fragments too weakly. A star marks what is adsorbed. Each fragment is alone in its cell on a clean face, where a film that grows is crowded and rough. Energies are electronic, with no zero-point energy unless they say so. The slab is Hf40N40, with its lowest 40 atoms held, in a cell of 1.03 nm² by 25 Å, with a dipole correction. Its k-mesh is 2×2 shifted for structures and 3×3 for energies, which are extrapolated from a Gaussian smearing of 0.2 eV. Each energy had a search for lower electronic states. rev-vdW-DF2's also tested for a magnet, and the other methods have spin only where it found one. Wavenumbers are with the slab held still, so by the reduced mass the stretch of a bond to one of its atoms is too low, by up to about half where that atom is much the lighter. Reactants and products are each at their lowest found, and apart, from runs that aren't among those timed here. Atoms count as bonded within 1.22 times the sum of their covalent radii plus 0.1 Å, and hollows of different stacking aren't told apart.", "search": "The learned potential PET-MAD began 36 scans and 80 guesses with the bonds half made, and refined the lowest. Another learned potential climbed from 32 copies of the lowest tops. DFT tried 2 of the lowest paths, and a lower one may exist. Moves between sites and conformers are taken to be faster than the step. One calculator jumped between all these structures, which is the likely cause of any warning on its trajectory's energy.", "known_errors": ["Against 15 barriers of small molecules on Ru, Rh, Ir and NiAl, derived from measurements (three are those of functionals that match molecular beams, one of them RPBE), the mean absolute error was 0.41 eV (46% of the mean size) in rev-vdW-DF2, 0.50 (55%) in r²SCAN+rVV10, 0.35 (39%) in optB88-vdW and 0.16 (18%) in RPBE. On average rev-vdW-DF2 put the 7 from the gas 0.56 eV (77%) too low, the 5 splittings on the surface 0.29 eV (31%) too low and the 3 recombinations 0.28 eV (22%) too high. In rev-vdW-DF2, 29 differences between them of over 0.2 eV (0.87 on average) were 58% off, and 86% had the right sign. So rev-vdW-DF2 missed our pass mark (0.2 eV and 25%, with differences under 50% off and 85% right in sign). RPBE met it. Trends between faces are barely tested. No measured case had a halogen, a precursor or a large ligand, or was on Mo or a silicide.", "A random 162 steps were searched again on PET-MAD alone, about three times as hard and from another seed. In rev-vdW-DF2 its top was over 0.1 eV lower (about 14% of a typical barrier) in 24, and that much higher in 11. Only 10 of the lower ones were converged saddles that lead to the products, and those were at most 0.5 eV lower.", "As a test of the program alone, VASP made r²SCAN+rVV10 single points on the same structures for 1099 steps of smaller fragments without spin. Its barriers differed from our DFT code's by a mean 0.004 eV (0.6% of their mean size), and by at most 0.03."], "outcome": "On the lowest proposed path DFT found no saddle, and its products relaxed straight back to the reactants. The path may rise further, so the barrier is a lower bound for it. The top is no stationary point: DFT relaxed it with its reacting coordinates held where PET-MAD's path was highest, and with springs on any other bond within the adsorbate that was about to part.", "in_rev-vdW-DF2": {"apart": {"N2H4*": "N to 1 Hf (×2)", "I*": "I to 1 Hf", "NH2NH*": "N to 1 Hf (×2)"}, "along_the_path": {"before": {"eV_against_the_top_on_the_structures_mesh": -2.09, "parting_N1–H3_Å": 1.04, "forming_H3–I7_Å": 2.85, "bonded": "N to 1 Hf (×2); I to 1 Hf"}, "top": {"eV_against_the_top_on_the_structures_mesh": 0.0, "parting_N1–H3_Å": 2.65, "forming_H3–I7_Å": 1.62, "bonded": "N to 1 Hf (×2); I to 1 Hf"}}, "at_the_top": {"bonds_to_the_slab_Å": {"N1–Hf(s)": [2.2], "N4–Hf(s)": [2.43], "I7–Hf(s)": [3.16]}, "own_bonds_Å": {"N1–H2": 1.03, "N1–N4": 1.46, "N4–H5": 1.03, "N4–H6": 1.03, "H3–I7": 1.62}, "bader_charge_e": -0.74, "bader_charges_e": {"N1": -0.85, "H2": 0.31, "H3": -0.05, "N4": -0.76, "H5": 0.32, "H6": 0.33, "I7": -0.04}, "work_function_eV": {"clean": 2.87, "with_it": 2.64}, "d_band_centre_of_the_bonded_atoms_when_clean_eV": 1.44, "largest_move_of_a_slab_atom_Å": 0.21, "wavenumbers_cm-1": "413i 226i 29 49 68 147 182 259 326 398 459 557 893 1104 1198 1346 1552 1964 3200 3283 3336", "structure_Å": "N1 0.00 0.00 2.12; H2 0.29 0.49 2.97; H3 0.08 -2.52 2.93; N4 -1.44 -0.20 2.18; H5 -1.91 0.69 2.40; H6 -1.68 -0.86 2.94; I7 -1.04 -3.69 3.03; Hf(s) 0.72 0.30 0.07; Hf(s) -2.30 -0.69 -0.05; Hf(s) -1.31 -3.75 -0.12"}}, "notes": ["HI* has no energy, as it relaxed to H* + I*."], "doubts": ["Some of these results are doubtful; see the notes after them."], "notes_on_the_results": {"doubts": ["No minimum was found for HI on this face, so the barrier leaves out the products. With HI as a gas they lie 2.25 eV above the reactants in rev-vdW-DF2, and 0.58 eV above this top, so freeing it takes at least that much more.", "The minimum just before the top, with the reactants side by side, lies 0.40 eV below them apart, so the barrier from there is that much higher."]}, "run_times": ["a search for a fragment's poses with the learned potential PET-MAD (86 atoms): 114 s on 16 vCPUs (Intel Xeon).", "a search for a step's saddles with the learned potential PET-MAD (87 atoms): 1,638 s on 16 vCPUs (AMD EPYC).", "rev-vdW-DF2 search for a saddle and its ends in our DFT code, with the learned potential PET-MAD choosing the steps (87 atoms): 4,881 s on 16 vCPUs (Intel Xeon).", "rev-vdW-DF2 relaxation of a slab in our DFT code (80 atoms): 41 s on 16 vCPUs (AMD EPYC).", "rev-vdW-DF2 single point on a slab in our DFT code, with a search for lower electronic states, 3 runs (80 to 87 atoms): 50 to 641 s each on 16 vCPUs (AMD EPYC, Intel Xeon).", "r²SCAN+rVV10 single point on a slab in our DFT code, with a search for lower electronic states, 2 runs (80 to 87 atoms): 185 to 343 s each on 16 vCPUs (AMD EPYC, Intel Xeon).", "optB88-vdW single point on a slab in our DFT code, with a search for lower electronic states, 2 runs (80 to 87 atoms): 68 to 197 s each on 16 vCPUs (AMD EPYC).", "RPBE single point on a slab in our DFT code, with a search for lower electronic states, 2 runs (80 to 87 atoms): 60 to 91 s each on 16 vCPUs (AMD EPYC, Intel Xeon).", "searches for saddles and their ends with a learned potential, and not DFT (87 atoms): 47 s on one shared H100.", "rev-vdW-DF2 force constants of an adsorbate by finite differences in our DFT code, 2 runs (87 atoms): 790 to 876 s each on 16 vCPUs (Intel Xeon)."]}